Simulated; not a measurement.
{"formula": "CaPd3Ti4O12", "space_group": "Im-3", "property": "dielectric response", "method": {"name": "r²SCAN perturbation theory, at 0 K", "program": "dft", "known_error": "In our tests against measurements, in r²SCAN, electronic permittivities over 5, in transition metals' compounds, were typically 16% too high (12 crystals)."}, "notes": ["In our tests on crystals that have gaps under 1.5 eV and no Pb or Bi, the electronic permittivity was up to 40% off.", "The indices and the reflectance, at normal incidence, hold well below the gap and above the vibrations, and the polarisability is by Clausius and Mossotti's relation.", "Tensors have x along a and y in the plane of a and b, and a Born tensor is that of the atom at its site's listed position, with a row for each direction of the field.", "The listed frequencies are harmonic, at Γ and transverse, with each degenerate set given once, and a negative one is imaginary. Stability away from Γ wasn't calculated.", "The remaining notes are on the crystal's structure and ground state.", "The measured crystal that matches it was made under high pressure, and may be only metastable at normal pressure."], "caution": "Some of these results are doubtful; see the notes after them.", "values": {"static_permittivity": null, "electronic_permittivity": 8.99, "ionic_permittivity": null, "refractive_index": 3.0, "principal_refractive_indices": [2.998, 2.998, 2.998], "birefringence": 0.0, "reflectance_below_the_gap": 0.25, "electronic_polarisability_Å3_per_formula_unit": 36.5, "static_permittivity_tensor": null, "electronic_permittivity_tensor": [[8.99, 0, 0], [0, 8.99, 0], [0, 0, 8.99]], "born_charges_e": [{"site": "Ca", "mean": 2.53}, {"site": "Pd", "mean": 1.46, "tensor": [[2.3, 0, 0], [0, 0.14, 0], [0, 0, 1.94]]}, {"site": "Ti", "mean": 7.48, "tensor": [[7.48, -0.14, -0.09], [-0.09, 7.48, -0.14], [-0.14, -0.09, 7.48]]}, {"site": "O", "mean": -3.07, "tensor": [[-4.67, 0, 0], [0, -2.28, 0.43], [0, 0.83, -2.25]]}], "infrared_active_frequencies_cm-1": [-88, 129, 141, 167, 264, 308, 340, 350, 423, 490, 516], "permittivity_that_each_adds": null, "other_optical_frequencies_cm-1": [-95, -55, 294, 304, 382, 402, 424, 428, 488, 526, 569, 686], "highest_polar_longitudinal_frequency_cm-1": 646}, "structure": {"cell": {"a": 7.494}, "sites": [["Ca", "2a", 0, 0, 0], ["Pd", "6b", 0, 0.5, 0.5], ["Ti", "8c", 0.25, 0.25, 0.25], ["O", "24g", 0, 0.179, 0.2947]], "relaxed_in": "r²SCAN", "starting_structure": "a measured one from the Crystallography Open Database"}, "ground_state": {"method": "r²SCAN", "program": "dft", "energy_above_hull_meV_per_atom": 80, "magnetic_order": "none"}, "notes_on_the_results": {"notes": ["The least direct gap is only 0.78 eV in r²SCAN, whose gaps are usually too narrow, so the electronic permittivity and the figures that follow from it may be too large. In our tests r²SCAN's ε∞ was 7% above measurement in GaAs, but 29% in Cu₂O, whose band edge has d states.", "The static permittivity is too unsure to count as a result. A vibration at Γ is imaginary, at 95i cm⁻¹, so in r²SCAN the crystal would distort, unless zero-point motion or heat holds it. The ions' response holds only at a minimum. From the electrons and the real vibrations alone, the static permittivity would be 27.5.", "The lowest optical vibration's kinetic energy is 100% Ti, and the highest one's 100% O.", "The structure's symmetry forbids piezoelectricity.", "The remaining notes are on the crystal's structure and ground state.", "In our tests on compounds of Rh, Ir, Pd, Pt or Au with oxygen or a halogen, so narrow a gap in r²SCAN was typically 45 to 65% narrower than HSE06's, which may itself be too wide."]}, "run_times": {"this_property": ["r²SCAN DFPT Γ-point phonons, permittivity and Born charges with their ground state (20 atoms, 6×6×6 k-mesh, further k-points of its own for the field's response): 3.4 min on 4 vCPUs (AMD EPYC 9R45)."]}}